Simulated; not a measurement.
{"material": "amorphous SiO₂/largely crystalline HfO₂ with an oxide layer of 75% Tb and 25% Sc", "family": "dipole layers between amorphous silica and largely crystalline hafnia", "design": {"dopant": "Sc", "codopant": "Tb", "share": 75}, "added_cations_1e14_per_cm2": {"Sc": 1.81, "Tb": 5.44}, "method": "Learned potentials made this structure. NEP89 quenched the two films, and PET-MAD relaxed them, and then, with every mass set to 25 u, melted the middle of the stack at 5000 K, held it at 3200 K for 4.5 ps, cooled it to 1400 K in 9 ps and then to 100 K, and relaxed it. r²SCAN in our DFT code at 500 eV (PAW, Γ point, dipole correction) then relaxed it for up to 12 steps, towards 0.12 eV/Å. Atoms tagged 0 stayed where the potentials put them, and those tagged 2 moved as one body. The undoped stacks' and crystalline oxides' values were calculated beforehand in our DFT code, with the same PAW files. A threshold shift is the vacuum step of a blank, which is the same stack with a layer of HfO₂, less this stack's. The learned potential is poor for open 4f shells, so it melted Y in place of Tb, and only the DFT relaxation tells the two apart. There Tb is trivalent, with its 4f electrons held in the core, so their levels are left out of the gap.", "check_against_measurements": "This method missed its check: for six elements, differences between mean shifts were 0.32 V off, where 0.25 was allowed and predicting no change gives 0.44. That supports a large change's direction, and not its size. The other quantities are unchecked. Measured with Sc alone, in other stacks: −0.05 V for a whole film of its oxide, with fixed charge taken out (Adachi et al., ECS Transactions 11(4), 157, 2007). No measured shift was compared for Tb.", "limits": "There is no silicon channel, gate metal or fixed charge, and the layer was put at the interface by hand. The potentials have no explicit long-range electrostatics. PET-MAD's energies favour large dipoles more than r²SCAN's do, so it probably exaggerates differences between layers. The slab's free faces can set its gap. The melt's height is fixed by an assumed volume for each oxide, which the added thickness mostly repeats.", "note": "This is one small glass. Its step scatters from glass to glass by 0.6 to 1.2 V, depending on the layer, so only the mean of many is a prediction. A state's shares are as our DFT code divides it among the atoms, and another division would give other shares.", "caution": "Some of these results are doubtful; see the notes after them.", "zero_of_the_shifts": "The blank only adds HfO₂ to HfO₂, which should shift nothing, yet its vacuum step lies 0.26 ± 0.05 V from that of the stack with no layer, for an unknown cause. So the zero of these shifts is unsure by about that much, and those from the blank were mostly more negative than the measured ones. This layer's mean shift is negative from the blank and positive from the stack with no layer, so the calculation doesn't show which way it moves a threshold.", "threshold_shift_of_all_cells_V": {"mean": -0.254, "standard_error": 0.078, "cells": 127, "mean_from_the_stack_with_no_layer": 0.014}, "r2SCAN": {"vacuum_step_hafnia_less_silica_eV": -2.373, "slab_gap_eV": 3.159, "highest_filled_state_shares": {"O": 0.93, "Si": 0.02, "Hf": 0.0, "Tb": 0.05, "Sc": 0.0}, "lowest_empty_state_shares": {"O": 0.39, "Si": 0.0, "Hf": 0.61, "Tb": 0.0, "Sc": 0.0}, "threshold_shift_V": 0.751, "largest_force_left_eV_per_angstrom": 0.103, "dopants": {"Sc": {"effective_coordination_number": 4.1, "oxygen_bond_angstrom": 2.057, "share_of_its_oxygens_on_Si": 0.43, "share_of_its_oxygens_on_Hf": 0.57}, "Tb": {"effective_coordination_number": 4.87, "oxygen_bond_angstrom": 2.266, "share_of_its_oxygens_on_Si": 0.46, "share_of_its_oxygens_on_Hf": 0.5}}, "Si_O_Si_bridges": 43, "oxygens_on_one_Si": 12, "O_O_bonds": 0}, "structure_from_the_learned_potentials": {"cell_angstrom": [10.5, 10.5, 29.0], "elements": "O Si O Si O O O Si Si Si Si O O O O O O O Si O O O O O O O O Si Si O O O Si Si Si Si O O O O O Si O Si Si O O Si O O O Si Si Si O O Si O O O O O O O O O O Si Si O O Si O O O O Hf O Hf O Hf O O O O O O O Hf O O O O Hf O Hf Hf Hf Hf Hf O O O O O O O O Hf Hf O O O O O O O O Hf Hf O O Hf O Hf O O Hf O Hf O Hf O O Hf O Hf O Hf Hf O Hf O O Tb Tb O Tb O O O O Sc O O O Sc O Tb O Tb Tb O O", "tags": "11100011011101111000110011011101001011001111000111100000000100000100000112211211111112122112122122112222121111211122211212222222211211212212112211111111111111111111", "positions_angstrom": [[8.805, 6.823, 11.876], [3.434, 1.97, 12.419], [7.332, 1.705, 10.59], [8.991, 2.382, 6.415], [5.299, 9.043, 7.314], [9.316, 6.219, 5.329], [2.097, 2.355, 13.327], [7.98, 1.214, 12.014], [4.609, 7.704, 7.897], [2.209, 6.999, 12.646], [8.78, 4.085, 13.076], [0.504, 1.691, 10.644], [9.418, 9.768, 7.677], [4.347, 9.522, 15.387], [7.291, 5.643, 10.163], [4.276, 4.682, 15.387], [3.886, 5.456, 9.713], [3.86, 3.095, 8.203], [1.38, 1.75, 6.774], [6.755, 5.609, 5.322], [3.275, 7.523, 11.48], [4.712, 7.827, 9.542], [10.026, 8.776, 5.328], [5.055, 3.831, 6.063], [7.356, 4.884, 12.816], [9.264, 0.742, 9.395], [8.08, 2.36, 7.769], [4.4, 6.632, 10.658], [10.065, 5.975, 11.297], [0.828, 6.873, 11.799], [10.437, 7.407, 7.527], [9.239, 4.378, 14.593], [5.292, 5.45, 5.995], [2.692, 6.386, 6.346], [1.756, 2.264, 9.824], [8.342, 5.941, 8.955], [5.392, 5.949, 11.663], [9.839, 5.74, 9.701], [0.071, 2.704, 6.688], [8.96, 0.892, 5.711], [1.889, 3.868, 9.633], [2.959, 8.643, 15.232], [9.224, 0.1, 11.795], [10.331, 0.091, 10.496], [9.948, 10.167, 6.178], [8.339, 5.241, 7.514], [8.464, 3.611, 5.496], [7.821, 1.29, 9.034], [7.049, 0.33, 13.037], [1.265, 10.027, 11.339], [4.664, 2.947, 12.734], [4.161, 2.634, 6.68], [5.199, 0.071, 7.829], [8.218, 5.172, 5.895], [0.951, 0.298, 6.176], [2.693, 2.35, 6.009], [10.4, 7.28, 5.896], [2.547, 5.174, 7.439], [3.906, 0.121, 8.808], [10.247, 8.98, 9.876], [8.208, 7.57, 8.796], [5.4, 6.366, 7.362], [3.919, 6.022, 5.312], [6.625, 0.3, 8.537], [1.715, 1.569, 8.338], [3.064, 1.854, 10.778], [4.995, 1.237, 6.703], [9.597, 8.398, 8.527], [3.162, 4.442, 8.767], [3.12, 7.67, 7.24], [1.366, 6.71, 5.494], [7.056, 6.249, 11.793], [5.693, 4.342, 17.925], [1.796, 9.69, 23.684], [1.797, 6.193, 23.688], [9.993, 4.546, 12.08], [1.658, 6.407, 17.564], [1.794, 2.69, 23.684], [4.217, 1.051, 19.53], [0.115, 6.24, 20.052], [4.43, 4.359, 19.511], [5.26, 6.152, 20.112], [2.664, 0.596, 18.328], [9.008, 5.548, 17.916], [8.469, 2.972, 19.031], [4.201, 4.443, 21.674], [0.99, 4.357, 18.252], [9.45, 4.448, 21.673], [2.946, 7.941, 23.26], [5.526, 2.599, 19.957], [10.429, 9.806, 20.028], [9.454, 7.94, 21.675], [0.214, 7.903, 17.569], [2.943, 0.941, 23.257], [6.722, 0.943, 21.871], [6.584, 9.49, 17.974], [0.36, 9.691, 22.155], [5.611, 6.192, 22.159], [4.186, 7.753, 19.494], [9.89, 8.02, 19.399], [9.447, 0.947, 21.672], [1.476, 4.443, 21.87], [9.487, 9.695, 23.623], [9.485, 2.695, 23.624], [9.923, 10.142, 14.338], [9.489, 6.192, 23.63], [6.932, 5.753, 15.889], [1.932, 9.911, 15.627], [3.423, 0.756, 16.341], [9.796, 4.472, 19.367], [6.726, 4.444, 21.868], [6.753, 7.723, 12.498], [3.515, 5.639, 18.194], [4.526, 1.75, 15.078], [4.197, 0.942, 21.674], [7.048, 6.192, 23.687], [4.238, 9.693, 23.632], [8.194, 8.494, 18.542], [9.024, 5.879, 15.922], [8.192, 0.943, 23.256], [3.007, 7.326, 16.174], [4.238, 6.19, 23.628], [8.197, 7.942, 23.258], [1.481, 7.942, 21.868], [2.943, 4.44, 23.258], [7.044, 2.694, 23.685], [6.728, 7.941, 21.87], [5.607, 2.694, 22.158], [7.047, 9.691, 23.685], [9.3, 1.086, 19.535], [2.142, 2.38, 16.356], [5.609, 9.691, 22.159], [0.255, 2.58, 20.027], [5.116, 9.636, 19.839], [0.358, 2.693, 22.155], [0.76, 5.622, 15.928], [8.195, 4.443, 23.258], [1.472, 0.942, 21.868], [1.426, 2.323, 18.237], [0.36, 6.193, 22.158], [3.063, 2.835, 19.411], [5.177, 5.899, 16.714], [4.203, 7.948, 21.677], [4.234, 2.692, 23.627], [2.1, 4.175, 14.766], [6.836, 2.485, 17.694], [2.332, 7.772, 19.084], [9.716, 9.536, 16.306], [10.328, 1.026, 17.812], [2.306, 8.284, 13.726], [8.527, 2.502, 12.828], [9.023, 7.698, 15.156], [5.598, 3.551, 14.357], [7.501, 0.576, 18.872], [5.355, 7.808, 17.79], [2.564, 5.631, 13.316], [6.189, 0.552, 14.849], [5.15, 0.814, 17.659], [3.367, 9.875, 10.708], [3.61, 0.354, 12.68], [1.236, 0.229, 13.402], [8.498, 8.705, 13.156], [7.333, 9.989, 16.205], [6.887, 2.37, 15.474]]}, "structure_after_r2SCAN": {"cell_angstrom": [10.5, 10.5, 29.0], "elements": "O Si O Si O O O Si Si Si Si O O O O O O O Si O O O O O O O O Si Si O O O Si Si Si Si O O O O O Si O Si Si O O Si O O O Si Si Si O O Si O O O O O O O O O O Si Si O O Si O O O O Hf O Hf O Hf O O O O O O O Hf O O O O Hf O Hf Hf Hf Hf Hf O O O O O O O O Hf Hf O O O O O O O O Hf Hf O O Hf O Hf O O Hf O Hf O Hf O O Hf O Hf O Hf Hf O Hf O O Tb Tb O Tb O O O O Sc O O O Sc O Tb O Tb Tb O O", "tags": "11100011011101111000110011011101001011001111000111100000000100000100000112211211111112122112122122112222121111211122211212222222211211212212112211111111111111111111", "positions_angstrom": [[8.764, 6.725, 11.866], [3.482, 1.978, 12.34], [7.364, 1.735, 10.537], [8.991, 2.382, 6.415], [5.299, 9.043, 7.314], [9.316, 6.219, 5.329], [2.132, 2.417, 13.19], [8.013, 1.206, 11.932], [4.609, 7.704, 7.897], [2.175, 6.99, 12.515], [8.772, 4.037, 13.035], [0.541, 1.699, 10.674], [9.418, 9.768, 7.677], [4.3, 9.529, 15.21], [7.252, 5.628, 10.124], [4.227, 4.709, 15.16], [3.94, 5.446, 9.665], [3.86, 3.095, 8.203], [1.38, 1.75, 6.774], [6.755, 5.609, 5.322], [3.247, 7.487, 11.362], [4.779, 7.81, 9.538], [10.026, 8.776, 5.328], [5.055, 3.831, 6.063], [7.332, 4.808, 12.758], [9.315, 0.798, 9.342], [8.08, 2.36, 7.769], [4.429, 6.604, 10.63], [10.045, 5.928, 11.277], [0.761, 6.9, 11.731], [10.437, 7.407, 7.527], [9.201, 4.312, 14.558], [5.292, 5.45, 5.995], [2.692, 6.386, 6.346], [1.778, 2.265, 9.815], [8.342, 5.941, 8.955], [5.357, 5.882, 11.675], [9.821, 5.693, 9.69], [0.071, 2.704, 6.688], [8.96, 0.892, 5.711], [1.9, 3.876, 9.652], [2.899, 8.673, 15.042], [9.28, 0.126, 11.73], [10.362, 0.106, 10.424], [9.948, 10.167, 6.178], [8.339, 5.241, 7.514], [8.464, 3.611, 5.496], [7.838, 1.287, 8.999], [7.054, 0.276, 12.863], [1.31, 10.008, 11.213], [4.755, 2.918, 12.56], [4.161, 2.634, 6.68], [5.199, 0.071, 7.829], [8.218, 5.172, 5.895], [0.951, 0.298, 6.176], [2.693, 2.35, 6.009], [10.4, 7.28, 5.896], [2.547, 5.174, 7.439], [3.906, 0.121, 8.808], [10.182, 8.979, 9.895], [8.208, 7.57, 8.796], [5.4, 6.366, 7.362], [3.919, 6.022, 5.312], [6.625, 0.3, 8.537], [1.715, 1.569, 8.338], [3.104, 1.834, 10.717], [4.995, 1.237, 6.703], [9.597, 8.398, 8.527], [3.162, 4.442, 8.767], [3.12, 7.67, 7.24], [1.366, 6.71, 5.494], [7.024, 6.204, 11.74], [5.611, 4.294, 17.668], [1.707, 9.633, 23.42], [1.708, 6.135, 23.424], [10.014, 4.513, 12.08], [1.593, 6.434, 17.364], [1.705, 2.632, 23.42], [4.137, 1.016, 19.28], [0.073, 6.199, 19.8], [4.362, 4.318, 19.245], [5.213, 6.098, 19.857], [2.582, 0.574, 18.093], [8.92, 5.602, 17.756], [8.409, 2.939, 18.768], [4.112, 4.385, 21.411], [0.885, 4.31, 17.98], [9.361, 4.391, 21.409], [2.857, 7.884, 22.996], [5.449, 2.556, 19.71], [10.301, 9.733, 19.767], [9.365, 7.883, 21.411], [0.135, 7.893, 17.375], [2.854, 0.883, 22.993], [6.632, 0.886, 21.607], [6.479, 9.48, 17.702], [0.271, 9.633, 21.891], [5.522, 6.135, 21.895], [4.141, 7.711, 19.236], [9.735, 7.949, 19.156], [9.358, 0.89, 21.408], [1.387, 4.385, 21.606], [9.398, 9.637, 23.359], [9.396, 2.637, 23.36], [9.874, 10.168, 14.202], [9.4, 6.135, 23.366], [6.88, 5.719, 15.668], [1.875, 9.939, 15.404], [3.363, 0.769, 16.116], [9.728, 4.436, 19.12], [6.636, 4.386, 21.605], [6.71, 7.717, 12.356], [3.44, 5.624, 17.969], [4.479, 1.82, 14.937], [4.108, 0.884, 21.41], [6.959, 6.134, 23.423], [4.149, 9.636, 23.368], [8.084, 8.472, 18.24], [8.989, 5.907, 15.762], [8.103, 0.885, 22.992], [2.92, 7.354, 15.985], [4.149, 6.132, 23.364], [8.108, 7.884, 22.995], [1.392, 7.884, 21.604], [2.854, 4.382, 22.994], [6.955, 2.637, 23.422], [6.639, 7.883, 21.606], [5.518, 2.636, 21.894], [6.958, 9.633, 23.421], [9.214, 1.047, 19.281], [2.044, 2.358, 16.129], [5.52, 9.634, 21.895], [0.18, 2.53, 19.782], [5.058, 9.597, 19.594], [0.269, 2.635, 21.891], [0.683, 5.688, 15.726], [8.106, 4.385, 22.994], [1.383, 0.884, 21.604], [1.342, 2.283, 17.991], [0.271, 6.136, 21.895], [2.993, 2.81, 19.14], [5.131, 5.881, 16.484], [4.114, 7.89, 21.413], [4.145, 2.634, 23.363], [2.062, 4.196, 14.622], [6.77, 2.443, 17.416], [2.294, 7.784, 18.856], [9.615, 9.566, 16.154], [10.242, 0.984, 17.572], [2.27, 8.284, 13.554], [8.57, 2.457, 12.781], [8.954, 7.705, 14.974], [5.638, 3.633, 14.147], [7.425, 0.54, 18.628], [5.292, 7.779, 17.532], [2.548, 5.604, 13.124], [6.088, 0.567, 14.597], [5.076, 0.79, 17.438], [3.433, 9.834, 10.696], [3.628, 0.371, 12.659], [1.142, 0.347, 13.222], [8.494, 8.696, 12.986], [7.234, 10.027, 15.962], [6.862, 2.37, 15.199]]}, "notes_on_the_results": {"known_limit": "Where our DFT code holds a lanthanide's 4f shell in the core, it uses pslibrary's PAW files with an added f projector. That projector was set by agreement with VASP, so a repeat in VASP isn't wholly independent. "}, "run_times": ["melt and quench of 2 cells with the learned potential PET-MAD, 64 runs (164 atoms): 1,965 to 4,419 s each on 4 vCPUs (AMD EPYC, Intel Xeon).", "r²SCAN relaxation in our DFT code, 128 runs (164 atoms): 109 to 863 s each on 16 vCPUs (AMD EPYC, Intel Xeon).", "HSE06 single point in our DFT code, 4 runs (164 atoms): 542 to 845 s each on 16 vCPUs (AMD EPYC, Intel Xeon)."]}